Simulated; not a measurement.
{"title": "SiH₃CH₃(g) → SiH₂CH₃* + H*, at the two atoms of one dimer (bare Si and bare Si) on Si(001)-2×1, calculated in a cell of four dimers", "sort": "dissociative adsorption", "process": "epitaxy on Si from the vapour, or its doping, pretreatment or contamination", "equation": "SiH₃CH₃(g) → SiH₂CH₃* + H*", "surface": "Si(001)-2×1, calculated in a cell of four dimers: rows of dimers, four to a cell. It is clean. The site is the two atoms of one dimer (Si and Si), which are bare. In the equation, * marks a group on the surface.", "molecules": ["methylsilane"], "series": [{"series": "dissociative adsorption, as the face changes (reaction: SiH₃CH₃(g) → SiH₂CH₃* + H*; crystal: Si; cover of the other sites: none)", "what_changes": "the face", "here": "(001)-2×1 in a cell of four dimers, at the two atoms of one dimer (bare Si and bare Si)"}, {"series": "dissociative adsorption, as the reaction changes (crystal: Si; face: (001)-2×1 in a cell of four dimers; cover of the other sites: none; at the two atoms of one dimer (bare Si and bare Si))", "what_changes": "the reaction", "here": "SiH₃CH₃(g) → SiH₂CH₃* + H*"}], "method": {"slab": "The slab has 7 atomic layers, and was built at the bulk's r²SCAN+rVV10 lattice constants. Its lowest two layers are held, as is the underside's ending of H. The top's reconstruction and cover were chosen, and weren't tested against others. For this record DFT relaxed all but the 32 held atoms of the slab's 72 (Si₅₆H₁₆), in a periodic cell of 10.87 by 10.87 Å at 90° (1.18 nm²) that is 27.5 Å high.", "dft": "Plane-wave PAW DFT in our DFT code, with a cutoff of 510 eV (around which the plane waves fade out), a 2×2 mesh of k-points shifted from Γ by 0.5 and 0.5 of a step, Gaussian smearing of 0.02 eV and a dipole correction. Each gas is one molecule in a box, at the same cutoff. Structures were converged on r²SCAN+rVV10's own forces, to 0.03 eV/Å unless a doubt says otherwise, by our optimiser, in which a learned potential only chooses the next point. Each energy is then a single point with a search for lower electronic states, magnetic ones included. The values in HSE06-D3(BJ), rev-vdW-DF2 and RPBE are such single points on r²SCAN+rVV10's structures, and not those methods' own minima or saddles. RPBE has no dispersion term, so can put a state that dispersion binds, as it does a large adsorbed molecule, far too high.", "search": "Paths were searched with the potential PET-MAD (PET-MAD-S 1.6, learned from r²SCAN without spin), with D3(BJ) added. From 2 choices of reacting atoms it relaxed 223 poses with the bonds half made, tried to climb from 38 of them to saddles, and drove the bonds from 20 other starts, and found 14 paths, repeats included. Some of those tries were on this slab with its other bare atoms of group IV capped by H, since the potential can let them catch the fragments. A saddle from there was only a first guess on the bare slab. 2 of the lowest paths were then tried in DFT. The record gives one that runs downhill from the gas if there is one, and otherwise the lowest, preferring those without side reactions. Each saddle has a negative curvature in DFT, and was followed down on both sides. A lower path, or another reaction altogether, may exist. Any barrier between the gas and the path's start wasn't searched for in DFT.", "zero_point_terms": "They are harmonic, from the vibrations of 14 atoms at and around the reacting bonds, with all the others held. Each is for r²SCAN+rVV10's own states, and needn't suit a method whose value is between others.", "warnings": "The optimiser's points go through the program's interface for dynamics, which can warn of a trajectory's energy whenever the search jumps to an unrelated structure. A real change of electronic state at a given structure shows against its single point, and is then listed as a doubt."}, "known_errors": ["This sort of step missed our check against measurements. Against 3 measured activation energies of hydrides' and HCl's sticking on Si(001) and Ge(001), with zero-point terms added and the lowest of our mechanisms for each, r²SCAN+rVV10 was off by 0.33 eV on average (98% of their mean size), and too low in each. On the same structures the error was 0.26 eV (77%) in HSE06-D3(BJ), 0.21 eV (62%) in rev-vdW-DF2, 0.19 eV (57%) in RPBE. An apparent activation energy of sticking is only a rough measure of the saddle's energy from the gas.", "In 94 random steps of this kind, a second search with two to four times the tries found a path more than 0.1 eV lower, or one with no barrier, in 6, where barriers averaged 1.0 eV. Six slower ones hadn't ended, and neither search can find a mechanism that wasn't among its routes.", "On our structures, mostly of non-metals, VASP's single points repeated 133 of r²SCAN+rVV10's barriers to 0.008 eV on average (1% of their mean size), and 159 reaction energies to 0.012 eV (1%). A finer k-mesh moved such values by under 0.01 eV on average (under 1%), and by 0.17 eV at most.", "Energies are electronic ones, extrapolated to no smearing, with no zero-point, thermal or entropy terms and no spin–orbit coupling. They hold for this slab and coverage, and the slab's size wasn't varied for this case."], "reacting_bonds": {"site_and_mechanism": "SiH₂CH₃ goes to a surface Si atom and H to the other", "bonds_to_form": ["Si73–Si8", "H78–Si6"], "bonds_to_break": ["Si73–H78"]}, "outcome": "One saddle was found on the path.", "values": [{"quantity": "barrier", "definition": "The energy of the saddle less that of the adsorbed complex. The path itself starts 0.04 eV above the latter, and no barrier between those two was calculated.", "eV": {"r²SCAN+rVV10": 0.29, "HSE06-D3(BJ)": 0.34, "rev-vdW-DF2": 0.36, "RPBE": 0.18}, "agreement": "The slab's 3 methods with dispersion span 0.07 eV, or 24% of r²SCAN+rVV10's value.", "zero_point_term_to_add_eV": {"r²SCAN+rVV10": -0.01}}, {"quantity": "saddle's energy from the gas", "definition": "The energy of the saddle less that of the reactants apart. It's negative where the saddle lies below the gas's level.", "eV": {"r²SCAN+rVV10": -0.32, "HSE06-D3(BJ)": -0.4, "rev-vdW-DF2": -0.2, "RPBE": 0.27}, "agreement": "The slab's 3 methods with dispersion agree on the sign, and span 0.20 eV, or 62% of r²SCAN+rVV10's value. RPBE, without dispersion, has the opposite sign to r²SCAN+rVV10.", "zero_point_term_to_add_eV": {"r²SCAN+rVV10": 0.01}}, {"quantity": "reverse barrier", "definition": "The energy of the saddle less that of the path's end.", "eV": {"r²SCAN+rVV10": 2.03, "HSE06-D3(BJ)": 2.03, "rev-vdW-DF2": 1.93, "RPBE": 1.93}, "agreement": "The slab's 3 methods with dispersion span 0.10 eV, or 5% of r²SCAN+rVV10's value.", "zero_point_term_to_add_eV": {"r²SCAN+rVV10": -0.03}}, {"quantity": "largest rise", "definition": "Each method's own largest rise from one state to a later one, between the reactants and the products, among the states that it calculated. In r²SCAN+rVV10 it's from the adsorbed complex to the saddle.", "eV": {"r²SCAN+rVV10": 0.29, "HSE06-D3(BJ)": 0.34, "rev-vdW-DF2": 0.36, "RPBE": 0.27}, "agreement": "The slab's 3 methods with dispersion span 0.07 eV, or 24% of r²SCAN+rVV10's value.", "zero_point_term_to_add_eV": {"r²SCAN+rVV10": -0.01}}, {"quantity": "adsorption energy", "definition": "The energy of the adsorbed complex less that of the reactants apart. It's negative where the gas binds, before it reacts. Only places near the reacting sites were searched.", "eV": {"r²SCAN+rVV10": -0.61, "HSE06-D3(BJ)": -0.73, "rev-vdW-DF2": -0.55, "RPBE": 0.08}, "agreement": "The slab's 3 methods with dispersion agree on the sign, and span 0.18 eV, or 30% of r²SCAN+rVV10's value. RPBE, without dispersion, has the opposite sign to r²SCAN+rVV10.", "zero_point_term_to_add_eV": {"r²SCAN+rVV10": 0.02}}, {"quantity": "reaction energy", "definition": "The energy of the path's end less that of the reactants apart. It's negative where the step releases energy. The product is the minimum in which this path ends, and may not be the lowest.", "eV": {"r²SCAN+rVV10": -2.35, "HSE06-D3(BJ)": -2.43, "rev-vdW-DF2": -2.13, "RPBE": -1.66}, "agreement": "The slab's 3 methods with dispersion agree on the sign, and span 0.30 eV, or 13% of r²SCAN+rVV10's value. RPBE, without dispersion, has the same sign as r²SCAN+rVV10.", "zero_point_term_to_add_eV": {"r²SCAN+rVV10": 0.05}}], "rate_constants": {"about": "log₁₀ of rates in s⁻¹ over one saddle at one site, by harmonic transition-state theory. Each takes its method's energies, and r²SCAN+rVV10's quantum vibrations of the atoms that the zero-point terms cover, with those under 50 cm⁻¹ raised to that. The spread is that of the methods with dispersion. It isn't the whole error, since tunnelling, other paths, anharmonic motion and the other atoms' entropy are left out. None is given where a barrier is too low for the theory, or from a molecule that the method binds by under 3kT. They haven't been checked against measurements, and aren't rates of growth or etching.", "tables": [{"of": "From the gas over the saddle. It's for a free site and an ideal gas at 1 Torr, and holds while adsorbed molecules mostly desorb again. None is given where they would mostly fill the site.", "rates": [{"celsius": 400, "log10_per_second": {"r²SCAN+rVV10": 3.7, "HSE06-D3(BJ)": 4.2, "rev-vdW-DF2": 2.7, "RPBE": -0.7}, "spread_in_decades": 1.5}, {"celsius": 600, "log10_per_second": {"r²SCAN+rVV10": 3.3, "HSE06-D3(BJ)": 3.7, "rev-vdW-DF2": 2.6, "RPBE": -0.1}, "spread_in_decades": 1.1}, {"celsius": 800, "log10_per_second": {"r²SCAN+rVV10": 3.1, "HSE06-D3(BJ)": 3.4, "rev-vdW-DF2": 2.5, "RPBE": 0.3}, "spread_in_decades": 0.9}, {"celsius": 1000, "log10_per_second": {"r²SCAN+rVV10": 3.0, "HSE06-D3(BJ)": 3.3, "rev-vdW-DF2": 2.5, "RPBE": 0.7}, "spread_in_decades": 0.8}]}, {"of": "From the adsorbed complex over the saddle. The molecule can desorb instead, so this doesn't rank gases by how readily they react.", "rates": [{"celsius": 400, "log10_per_second": {"r²SCAN+rVV10": 10.1, "HSE06-D3(BJ)": 9.7, "rev-vdW-DF2": 9.6, "RPBE": null}, "spread_in_decades": 0.5}, {"celsius": 600, "log10_per_second": {"r²SCAN+rVV10": 10.6, "HSE06-D3(BJ)": 10.3, "rev-vdW-DF2": 10.2, "RPBE": null}, "spread_in_decades": 0.4}, {"celsius": 800, "log10_per_second": {"r²SCAN+rVV10": 10.9, "HSE06-D3(BJ)": 10.6, "rev-vdW-DF2": 10.5, "RPBE": null}, "spread_in_decades": 0.4}, {"celsius": 1000, "log10_per_second": {"r²SCAN+rVV10": 11.1, "HSE06-D3(BJ)": 10.9, "rev-vdW-DF2": 10.8, "RPBE": null}, "spread_in_decades": 0.3}]}, {"of": "Backwards from the path's end over the saddle.", "rates": [{"celsius": 400, "log10_per_second": {"r²SCAN+rVV10": -2.3, "HSE06-D3(BJ)": -2.3, "rev-vdW-DF2": -1.6, "RPBE": -1.5}, "spread_in_decades": 0.7}, {"celsius": 600, "log10_per_second": {"r²SCAN+rVV10": 1.1, "HSE06-D3(BJ)": 1.1, "rev-vdW-DF2": 1.7, "RPBE": 1.7}, "spread_in_decades": 0.6}, {"celsius": 800, "log10_per_second": {"r²SCAN+rVV10": 3.3, "HSE06-D3(BJ)": 3.3, "rev-vdW-DF2": 3.8, "RPBE": 3.8}, "spread_in_decades": 0.5}, {"celsius": 1000, "log10_per_second": {"r²SCAN+rVV10": 4.8, "HSE06-D3(BJ)": 4.8, "rev-vdW-DF2": 5.2, "RPBE": 5.2}, "spread_in_decades": 0.4}]}]}, "notes": ["HSE06-D3(BJ)'s values are less sure, since the program warned of the surface before the step, the saddle, the path's end and the adsorbed complex (dispersion reference change)."], "states": {"about": "All of these are r²SCAN+rVV10's, unless a key names another method. An atom's number is its place in the cell, and a bonded neighbour is any atom within about 1.3 times the sum of the covalent radii, which at a saddle can be a mere contact. Energies count from the surface before the step, with any arriving gas far away. An imaginary wavenumber is from DFT's curvature along a direction that the optimiser's model gave, so its size is a lower limit. Stiff vibrations are the harmonic ones above 1300 cm⁻¹, of the atoms around the reacting bonds alone. Bader's charges are left out where their basins were doubtful, and on a slab with covalent bonds between like atoms, where their signs can mislead. Löwdin's are on another scale, and are too positive by the electrons that their orbitals miss, as their mean shows. A slab's gap and edges are those of the whole thin slab at its k-points, surface states and underside included, so they aren't the material's own. Those points omit Γ, so they can overstate even the slab's gap, and serve only to compare states. Where a molecule has no bound empty level, its LUMO is a state of its box. The dipole is the whole cell's, and is positive where its positive end is on top.", "in_order": [{"state": "the surface before the step", "is": "a minimum", "bonded_neighbours_Å": {"Si6": "Si13 2.33, Si12 2.33, Si8 2.34", "Si8": "Si6 2.34, Si14 2.38, Si16 2.38"}, "loewdin_charges_e": {"Si6": 0.24, "Si8": -0.12, "mean of all atoms": 0.04}, "gap_eV": {"r²SCAN+rVV10": 0.45, "HSE06-D3(BJ)": 0.8}, "band_edges_from_the_vacuum_eV": {"r²SCAN+rVV10": {"highest_filled": -5.34, "lowest_empty": -4.9}, "HSE06-D3(BJ)": {"highest_filled": -5.5, "lowest_empty": -4.7}}, "dipole_e_Å": -0.16}, {"state": "the arriving gas", "is": "a molecule of SiCH₆", "lengths_Å": {"Si73–H78": 1.48}, "stiff_vibrations_per_cm": [1457, 1458, 2216, 2217, 2221, 3039, 3117, 3118], "bonded_neighbours_Å": {"Si73": "H80 1.48, H79 1.48, H78 1.48, C74 1.87", "H78": "Si73 1.48"}, "loewdin_charges_e": {"Si73": 0.74, "H78": -0.1, "mean of all atoms": 0.04}, "homo_lumo_gap_eV": {"r²SCAN+rVV10": 8.06, "HSE06-D3(BJ)": 8.33}}, {"state": "the adsorbed complex", "is": "a minimum off the path, the lowest that was found with the gas whole, which may lie at another site", "energy_eV": -0.61, "lengths_Å": {"Si73–H78": 1.56, "H78–Si5": 1.76, "Si73–Si5": 3.08}, "stiff_vibrations_per_cm": [1429, 1431, 1846, 2237, 2263, 3027, 3106, 3121], "bonded_neighbours_Å": {"Si5": "H78 1.76, Si11 2.35, Si14 2.36, Si4 2.40", "Si73": "H79 1.48, H80 1.48, H78 1.56, C74 1.85", "H78": "Si73 1.56, Si5 1.76"}, "loewdin_charges_e": {"Si5": 0.24, "Si73": 0.86, "H78": -0.1, "mean of all atoms": 0.04}, "gap_eV": {"r²SCAN+rVV10": 0.57, "HSE06-D3(BJ)": 0.93}, "dipole_e_Å": 0.24, "other_bonds_since_the_reactants": "Si5–H78 formed"}, {"state": "the path's start", "is": "a minimum", "energy_eV": -0.56, "lengths_Å": {"Si73–Si8": 3.77, "H78–Si6": 1.75, "Si73–H78": 1.56}}, {"state": "the saddle", "is": "a saddle", "energy_eV": -0.32, "lengths_Å": {"Si73–Si8": 2.81, "H78–Si6": 1.6, "Si73–H78": 1.74}, "angles_deg": {"H78–Si73–Si8": 80, "Si73–H78–Si6": 117}, "imaginary_wavenumber_per_cm": 144, "stiff_vibrations_per_cm": [1434, 1448, 1737, 2123, 2208, 3014, 3091, 3133], "bonded_neighbours_Å": {"Si6": "H78 1.60, Si12 2.36, Si13 2.36, Si8 2.39, Si73 2.84", "Si8": "Si14 2.37, Si16 2.37, Si6 2.39, Si73 2.81", "Si73": "H79 1.48, H80 1.50, H78 1.74, C74 1.86, Si8 2.81, Si6 2.84", "H78": "Si6 1.60, Si73 1.74"}, "loewdin_charges_e": {"Si6": 0.21, "Si8": -0.18, "Si73": 0.81, "H78": -0.05, "mean of all atoms": 0.04}, "gap_eV": {"r²SCAN+rVV10": 0.61, "HSE06-D3(BJ)": 0.96}, "dipole_e_Å": 0.18}, {"state": "the path's end", "is": "a minimum", "energy_eV": -2.35, "lengths_Å": {"Si73–Si8": 2.34, "H78–Si6": 1.49, "Si73–H78": 4.07}, "stiff_vibrations_per_cm": [1448, 1451, 2156, 2162, 2194, 3019, 3097, 3110], "bonded_neighbours_Å": {"Si6": "H78 1.49, Si13 2.36, Si12 2.36, Si8 2.41", "Si8": "Si73 2.34, Si14 2.36, Si16 2.36, Si6 2.41", "Si73": "H80 1.49, H79 1.49, C74 1.87, Si8 2.34", "H78": "Si6 1.49"}, "loewdin_charges_e": {"Si6": 0.16, "Si8": 0.01, "Si73": 0.62, "H78": -0.04, "mean of all atoms": 0.04}, "gap_eV": {"r²SCAN+rVV10": 0.63, "HSE06-D3(BJ)": 0.99}, "dipole_e_Å": 0.04}]}, "structures": {"about": "Positions in Å of the reacting groups and the atoms that hold them, with the vacuum along +z. The slab is periodic in its plane, so two bonded atoms may be printed a cell apart. The minima and saddles are r²SCAN+rVV10's.", "the path's start": "Si6 6.08 6.08 14.69; Si8 7.73 7.72 15.30; Si12 6.95 4.10 13.78; Si13 4.09 6.95 13.77; Si14 9.35 6.80 13.80; Si16 6.80 9.35 13.81; Si73 5.80 5.55 17.70; C74 5.33 7.20 18.38; H75 5.97 7.98 17.97; H76 4.29 7.44 18.16; H77 5.46 7.18 19.47; H78 5.41 5.50 16.19; H79 7.23 5.21 17.76; H80 4.96 4.43 18.19", "the saddle": "Si6 6.03 6.02 14.74; Si8 7.68 7.69 15.15; Si12 6.96 4.08 13.77; Si13 4.09 6.95 13.78; Si14 9.38 6.77 13.78; Si16 6.77 9.39 13.78; Si73 6.72 6.43 17.46; C74 6.21 8.07 18.18; H75 6.96 8.84 18.00; H76 5.27 8.39 17.72; H77 6.03 7.95 19.25; H78 5.70 5.69 16.27; H79 8.12 5.94 17.52; H80 5.96 5.41 18.26", "the path's end": "Si6 5.91 5.92 14.98; Si8 7.62 7.62 15.02; Si12 6.91 4.13 13.80; Si13 4.13 6.92 13.80; Si14 9.41 6.74 13.75; Si16 6.75 9.40 13.73; Si73 8.32 8.47 17.08; C74 7.03 9.62 17.79; H75 6.89 10.49 17.14; H76 6.06 9.11 17.90; H77 7.33 9.99 18.77; H78 5.55 5.56 16.39; H79 9.59 9.20 16.82; H80 8.61 7.35 18.02"}, "run_times": ["relaxations with the learned potential PET-MAD and D3(BJ) (72 atoms): 24 s on 8 vCPUs (AMD EPYC).", "r²SCAN+rVV10 relaxation in our DFT code, with the learned potential PET-MAD choosing the steps, 5 runs (72 to 80 atoms): 55 to 126 s each on 16 vCPUs (AMD EPYC).", "r²SCAN+rVV10 single point in our DFT code, with a search for lower electronic states, 8 runs (72 to 80 atoms): 66 to 152 s each on 16 vCPUs (AMD EPYC).", "search for the step's paths with the learned potential PET-MAD and D3(BJ), 2 runs (80 to 86 atoms): 1,827 to 1,885 s each on 16 vCPUs (AMD EPYC).", "r²SCAN+rVV10 relaxation of a molecule in our DFT code, with the learned potential PET-MAD choosing the steps (8 atoms): 19 s on 8 vCPUs (AMD EPYC).", "r²SCAN+rVV10 single point of a molecule in our DFT code, with a search for lower electronic states (8 atoms): 18 s on 8 vCPUs (AMD EPYC).", "r²SCAN+rVV10 search for saddles and their ends in our DFT code, with the learned potential PET-MAD choosing the steps (80 atoms): 436 s on 16 vCPUs (AMD EPYC).", "rev-vdW-DF2 single point of a molecule in our DFT code, with a search for lower electronic states (8 atoms): 14 s on 8 vCPUs (AMD EPYC).", "RPBE single point of a molecule in our DFT code, with a search for lower electronic states (8 atoms): 9 s on 8 vCPUs (AMD EPYC).", "HSE06-D3(BJ) single point of a molecule in our DFT code, with a search for lower electronic states (8 atoms): 14 s on 8 vCPUs (AMD EPYC).", "rev-vdW-DF2 single point in our DFT code, with a search for lower electronic states (72 atoms): 64 s on 16 vCPUs (AMD EPYC).", "RPBE single point in our DFT code, with a search for lower electronic states (72 atoms): 32 s on 16 vCPUs (AMD EPYC).", "HSE06-D3(BJ) single point in our DFT code, with a search for lower electronic states (72 atoms): 20 s on one H200.", "rev-vdW-DF2 single points on 3 structures in our DFT code, with a search for lower electronic states (80 atoms): 206 s on 16 vCPUs (AMD EPYC).", "RPBE single points on 3 structures in our DFT code, with a search for lower electronic states (80 atoms): 180 s on 16 vCPUs (AMD EPYC).", "HSE06-D3(BJ) single points on 3 structures in our DFT code, with a search for lower electronic states (80 atoms): 49 s on one H200.", "r²SCAN+rVV10 force constants by finite differences in our DFT code, 4 runs (72 to 80 atoms): 234 to 737 s each on 16 vCPUs (AMD EPYC).", "r²SCAN+rVV10 force constants by finite differences in our DFT code (8 atoms): 98 s on 8 vCPUs (AMD EPYC)."]}